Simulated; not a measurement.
{"formula": "La2Pt3Al4Sn", "space_group": "P-4m2", "property": "Mössbauer parameters", "of": {"nucleus": "119Sn"}, "method": {"name": "r²SCAN", "program": "dft", "known_error": "In our tests its isomer shifts missed 27 measured ones by 0.12 mm/s on average, and its splittings were typically a quarter off, and too large for tin(II)."}, "notes": ["The parameters are for atoms at rest. Velocities are for the γ ray of 23.87 keV. The splitting has the sign of eQVzz, for the excited level's tabulated quadrupole moment Q of −132 mb (Stone, IAEA, INDC(NDS)-0833, 2021).", "The isomer shift is against CaSnO₃ or SnO₂, from the density at the nucleus by a straight line that is fitted to the measured shifts of 27 sites. How well it ranks similar crystals hasn't been tested.", "Spin–orbit coupling is left out, which can move the gradients at and beside Pt and Sn. In our tests it moved some heavy elements' by next to nothing, and Bi's in Bi₂Se₃ by over half."], "structure": {"cell": {"a": 4.377, "c": 10.642}, "sites": [["La", "2g", 0, 0.5, 0.2572], ["Pt", "1a", 0, 0, 0], ["Pt", "2g", 0, 0.5, 0.6228], ["Al", "1c", 0.5, 0.5, 0.5], ["Al", "1d", 0, 0, 0.5], ["Al", "2g", 0, 0.5, 0.8531], ["Sn", "1b", 0.5, 0.5, 0]], "relaxed_in": "r²SCAN", "starting_structure": "a calculated one from the Alexandria database"}, "values": {"sites": {"Sn": {"isomer_shift_mm_per_s": 1.77, "quadrupole_splitting_mm_per_s": 1.52, "Vzz_1e21_V_per_m2": -18.3, "asymmetry": 0, "Vzz_axis": "along c"}}}, "ground_state": {"method": "r²SCAN", "program": "dft", "energy_above_hull_meV_per_atom": 71, "magnetic_order": "none"}, "notes_on_the_results": {"notes": ["By Löwdin's projections, Sn's valence shell holds 1.19 s and 2.81 p electrons, of which the p orbital along the axis of Vzz holds 1.03 electrons, and the two across it 0.89 each on average. These counts move charge from anions to cations, so they compare only between sites with like neighbours, and to about 0.03 electron. In our tests an imbalance of under 0.2 electron followed the gradient poorly. In a few test crystals an s electron was worth about +3.6 mm/s of shift, and a p electron −0.4."]}, "run_times": {"this_property": ["r²SCAN single point with electric field gradients, 2 runs (10 atoms): 16 s (968 k-points) and 22 s (1,960 k-points) on 16 vCPUs (AMD EPYC).", "r²SCAN single point (10 atoms, 432 k-points): 31 s on 4 vCPUs (AMD EPYC).", "Together these used 12 vCPU-minutes."]}}